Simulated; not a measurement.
{"material": "amorphous As₃₂Ge₃₀Te₃₈", "nominal_atomic_percent": {"As": 32.0, "Ge": 30.0, "Te": 38.0}, "how_its_cells_were_made": "A learned potential (a NEP) cooled 6 melts of about 100 atoms (starting temperature 1200 K) at 0.7 K/ps, under 0.3 GPa, and another, PET-MAD, annealed them. VASP, in r²SCAN+rVV10 without spin, then relaxed each glass's atoms and volume at 0 K. The melts were cooled under a load, which was chosen to bring six trial glasses near their measured densities. So fast a quench leaves more disorder than a real glass has, and the composition may really crystallise or unmix.", "cell": "Number 4 of 6. One cell's values scatter about the glass's.", "atoms_in_the_cell": {"As": 32, "Ge": 30, "Te": 38}, "structure": {"method": "A learned potential's quench, last relaxed in r²SCAN+rVV10 by our DFT code.", "cubic_cell_side_angstrom": 14.363, "positions_angstrom": {"As": [[0.34, 0.91, 0.47], [9.23, 9.79, 2.93], [11.4, 13.24, 5.18], [1.7, 2.63, 9.96], [14.22, 1.88, 5.0], [9.42, 13.18, 3.69], [7.45, 10.4, 8.52], [6.51, 8.14, 9.08], [11.52, 9.21, 3.59], [8.29, 0.9, 4.42], [4.89, 4.32, 11.69], [9.8, 1.44, 12.94], [11.38, 10.3, 7.71], [11.49, 1.76, 10.09], [12.01, 0.65, 12.22], [12.8, 0.4, 8.5], [0.68, 0.34, 9.59], [9.61, 9.41, 9.18], [14.12, 12.33, 2.28], [10.23, 4.48, 2.96], [7.9, 7.48, 11.02], [12.7, 14.27, 1.65], [2.58, 3.5, 0.15], [4.99, 4.9, 9.31], [3.01, 8.11, 5.75], [5.38, 7.37, 5.8], [0.11, 13.93, 5.78], [8.3, 7.57, 3.54], [1.13, 2.7, 1.99], [7.26, 1.99, 10.43], [5.87, 8.15, 3.5], [1.45, 13.39, 3.78]], "Ge": [[9.31, 0.57, 10.2], [5.52, 10.54, 12.04], [14.29, 10.92, 12.54], [12.92, 8.63, 8.78], [5.73, 1.11, 8.76], [8.85, 12.82, 11.47], [6.21, 6.32, 12.52], [3.5, 11.21, 13.29], [2.09, 11.2, 4.73], [10.35, 2.41, 4.33], [7.26, 4.03, 9.02], [3.84, 2.82, 8.54], [13.11, 2.41, 7.15], [12.25, 0.86, 3.89], [5.69, 10.68, 4.12], [10.31, 10.82, 11.08], [13.58, 4.2, 1.51], [2.53, 5.84, 0.91], [10.97, 8.97, 12.66], [11.12, 8.55, 5.96], [5.15, 4.91, 5.32], [6.81, 11.86, 10.44], [7.2, 0.61, 6.75], [6.29, 14.2, 3.11], [3.92, 7.21, 13.59], [2.91, 14.17, 1.07], [3.86, 11.81, 1.28], [14.21, 7.4, 2.95], [12.62, 11.4, 4.03], [4.7, 3.07, 1.39]], "Te": [[4.78, 13.19, 9.48], [12.73, 11.72, 10.54], [12.6, 9.99, 0.06], [4.43, 8.76, 10.48], [9.88, 7.38, 0.18], [12.18, 7.33, 10.96], [14.24, 10.42, 5.84], [3.01, 3.69, 6.2], [6.05, 4.79, 2.82], [14.33, 4.12, 8.73], [8.74, 7.49, 6.14], [11.26, 3.34, 0.72], [12.7, 5.1, 3.86], [9.1, 13.54, 13.96], [14.32, 6.44, 0.3], [4.03, 1.25, 3.13], [6.57, 1.98, 0.01], [10.7, 3.34, 6.78], [9.22, 5.52, 9.86], [8.04, 5.25, 14.1], [2.62, 5.66, 11.84], [7.11, 9.54, 13.8], [1.05, 9.34, 9.19], [2.0, 9.08, 13.26], [9.1, 13.56, 7.89], [2.09, 14.0, 7.46], [2.77, 9.8, 2.63], [6.47, 11.64, 1.53], [5.39, 13.44, 5.56], [2.04, 5.83, 3.51], [4.48, 0.35, 13.29], [8.36, 11.1, 5.08], [2.18, 7.1, 8.08], [1.8, 12.94, 12.38], [13.68, 2.56, 12.93], [7.31, 3.74, 6.36], [12.91, 6.85, 6.84], [3.8, 10.48, 6.61]]}}, "density": {"method": "The volume that VASP's r²SCAN+rVV10 gave after the learned potential's quench.", "known_error": "It was about 4% under the measured density in 32 chalcogenide glasses and films.", "g_per_cm3": 5.28}, "thermal_conductivity": {"method": "Calculated by the harmonic theory of Allen and Feldman, in r²SCAN+rVV10 without spin, by our plane-wave PAW DFT code. That relaxed the cell's atoms again at its volume, to 0.003 eV/Å, and found its force constants by perturbation theory, at 300 eV and Γ. They were interpolated to 4×4×4 wavevectors. The long-ranged forces of the Born charges are left out in this cell, where the filled and empty levels at that k-point, which may be a defect's, lie within 0.5 eV, and the levels there are smeared by 0.05 eV. A mode's diffusivity sums its couplings to the others by the heat flux, and we gave that sum's delta function a Gaussian's standard deviation of 0.38 meV, which is four spacings of the lower half of the modes. The modes have Bose–Einstein statistics, and the structure is frozen at every temperature. Anharmonicity, the long free paths of sound waves, any electrons' heat and a film's interfaces are left out.", "known_error": "It usually reads low, and it failed its check on changes. For about 35 chalcogenide glasses and films at room temperature, it gave a median of about 0.75 of the measured value, and 0.6 to 1.15 for eight in ten. Most bulk selenides read about 0.7, as did Ge₂Sb₂Te₅, the best-measured film, while one laboratory's films and two Te-rich glasses mostly read high. It followed the changes among bulk Ge–Ga–Se glasses, but among like tellurides it did worse than assuming none. Other temperatures are unchecked, and many such glasses soften or crystallise below 600 K.", "at_300_k_w_per_m_k": 0.157, "along_x_y_and_z_at_300_k_w_per_m_k": [0.181, 0.153, 0.137], "by_temperature_w_per_m_k": {"100 K": 0.143, "150 K": 0.151, "200 K": 0.154, "250 K": 0.156, "300 K": 0.157, "400 K": 0.158, "500 K": 0.158, "600 K": 0.159}}, "run_times": ["r²SCAN+rVV10 relaxation, perturbation theory and Allen–Feldman sums in our DFT code (100 atoms): 936 s on 16 vCPUs (AMD EPYC)."]}